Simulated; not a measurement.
{"material": "amorphous Sm₀.₉Ti₀.₁O₁.₃₃N₀.₁₅ on 4H-SiC", "family": "amorphous insulators on GaN and silicon carbide", "design": {"channel": "4H-SiC", "host": "Sm", "guest": "Ti", "share": 0.1, "nitrogen": 0.1}, "what": "one periodic stack of amorphous Sm₀.₉Ti₀.₁O₁.₃₃N₀.₁₅ and 4H-SiC(0001), with two interfaces", "formula": "Sm33Ti4C120H24N7O59Si120", "method": "Quenched from the melt with the learned potential PET-MAD, and partly relaxed in r²SCAN (our DFT code) with the channel's inner planes held. The barriers use this stack's line-up, HSE06 edges for the channel, and dielectric-dependent PBE0 edges for the vibrating glass. The channel is two mirrored halves, whose backs are capped with hydrogen and face each other across a gap.", "check_against_measurements": {"summary": "Barriers for holes were compared with 18 photoemission values from three groups, mostly of simple oxides on GaN. A change of insulator within one group's values was 0.63 eV off, against 1.03 eV for predicting no change, but among the metal oxides alone it was hardly better than predicting no change. Barriers for electrons failed the same check (1.6 eV off, no better than no change), and oxynitrides, the interface's own dipole and the other properties are unchecked.", "properties": {"barrier for holes": {"bar": "missed, with an error in a change of 0.63 eV, where 0.5 was allowed and predicting no change gives 1.03", "least_change_taken_as_resolved": "0.65 eV"}}, "failed": {"barrier for electrons": "an error in a change of 1.63 eV, against a bar of 0.50 and 1.60 for predicting no change"}}, "known_limit": "Against 12 measured cases on GaN and SiC, ten of this method's conduction edges were within about 0.8 eV, as often high as low. MgO's was about 3 eV too low, and that of an oxide of Al and Ti 1.5 eV too high. So a change in the barrier for electrons between insulators was no better than predicting none. Where our DFT code holds a lanthanide's 4f shell in the core, it uses pslibrary's PAW files with an added f projector. That projector was set by agreement with VASP, so a repeat in VASP isn't wholly independent.", "caveats": ["The learned potential treated Sm as Y. DFT has Sm with its 4f shell in the core, so the edges leave out any 4f levels.", "By our own rule, a cell is partly crystallised if its cations' strongest Bragg peak is over half a perfect crystal's. Glassy ones have 0.15 to 0.4 of it, and some lie between.", "The hybrid's gaps of these glasses can miss those of real films by about 2 eV either way. Silica's is 9.9 eV against a measured 8.9 (Afanas'ev and Stesmans, 2000), and MgO's barriers on GaN are 2.3 eV for holes and 0.1 for electrons, against a measured 1.2 and 2.8 (Supardan and colleagues, 2019)."], "caution": "Some of these results are doubtful; see the notes after them.", "quench_ps": 13.8, "partly_crystallised": false, "strongest_bragg_peak_of_the_cations": 0.345, "barriers_ev": {"electrons": -0.202, "holes": 1.051}, "r2scan_gap_at_one_k_point_ev": 1.433, "largest_force_left_ev_angstrom": 0.249, "structure_from_learned_potential": {"lattice_angstrom": [[9.228, 5.328, 0.0], [-9.228, 5.328, 0.0], [0.0, 0.0, 45.172]], "sites_fractional": [["Si", 0.9875, 0.4924, 0.6071], ["Si", 0.1688, 0.8342, 0.6064], ["Si", 0.9999, 0.9991, 0.6082], ["Si", 0.1596, 0.3319, 0.6104], ["Si", 0.325, 0.6638, 0.6079], ["Si", 0.3331, 0.1631, 0.6072], ["Si", 0.4902, 0.4973, 0.607], ["Si", 0.6586, 0.8264, 0.6073], ["Si", 0.5049, 0.0051, 0.6068], ["Si", 0.6626, 0.3381, 0.6062], ["Si", 0.8362, 0.6689, 0.6051], ["Si", 0.831, 0.1666, 0.6077], ["C", 0.1594, 0.6623, 0.5937], ["C", 0.3353, 0.9995, 0.5925], ["C", 0.1652, 0.1663, 0.5944], ["C", 0.3266, 0.499, 0.5935], ["C", 0.4954, 0.8315, 0.5938], ["C", 0.4947, 0.3332, 0.5928], ["C", 0.6629, 0.6633, 0.5934], ["C", 0.8293, 0.9965, 0.5946], ["C", 0.6681, 0.1717, 0.5929], ["C", 0.829, 0.5003, 0.5916], ["C", 0.0023, 0.8362, 0.5925], ["C", 0.9957, 0.3304, 0.5932], ["Si", 0.1653, 0.6654, 0.5514], ["Si", 0.3337, 0.0, 0.5509], ["Si", 0.1663, 0.1668, 0.552], ["Si", 0.3316, 0.4995, 0.5516], ["Si", 0.4989, 0.8327, 0.5514], ["Si", 0.4988, 0.3333, 0.551], ["Si", 0.6656, 0.6659, 0.5511], ["Si", 0.8328, 0.9996, 0.5517], ["Si", 0.6673, 0.1679, 0.5511], ["Si", 0.8327, 0.4998, 0.5505], ["Si", 0.0009, 0.8345, 0.5509], ["Si", 0.9995, 0.3327, 0.5515], ["C", 0.1667, 0.5, 0.5371], ["C", 0.3333, 0.8333, 0.5371], ["C", 0.1667, 1.0, 0.5371], ["C", 0.3333, 0.3333, 0.5371], ["C", 0.5, 0.6667, 0.5371], ["C", 0.5, 0.1667, 0.5371], ["C", 0.6667, 0.5, 0.5371], ["C", 0.8333, 0.8333, 0.5371], ["C", 0.6667, 1.0, 0.5371], ["C", 0.8333, 0.3333, 0.5371], ["C", 0.0, 0.6667, 0.5371], ["C", 0.0, 0.1667, 0.5371], ["Si", 0.1667, 0.5, 0.4952], ["Si", 0.3333, 0.8333, 0.4952], ["Si", 0.1667, 1.0, 0.4952], ["Si", 0.3333, 0.3333, 0.4952], ["Si", 0.5, 0.6667, 0.4952], ["Si", 0.5, 0.1667, 0.4952], ["Si", 0.6667, 0.5, 0.4952], ["Si", 0.8333, 0.8333, 0.4952], ["Si", 0.6667, 1.0, 0.4952], ["Si", 0.8333, 0.3333, 0.4952], ["Si", 0.0, 0.6667, 0.4952], ["Si", 0.0, 0.1667, 0.4952], ["C", 0.1667, 0.6667, 0.4812], ["C", 0.3333, 0.0, 0.4812], ["C", 0.1667, 0.1667, 0.4812], ["C", 0.3333, 0.5, 0.4812], ["C", 0.5, 0.8333, 0.4812], ["C", 0.5, 0.3333, 0.4812], ["C", 0.6667, 0.6667, 0.4812], ["C", 0.8333, 0.0, 0.4812], ["C", 0.6667, 0.1667, 0.4812], ["C", 0.8333, 0.5, 0.4812], ["C", 0.0, 0.8333, 0.4812], ["C", 0.0, 0.3333, 0.4812], ["Si", 0.1667, 0.6667, 0.4394], ["Si", 0.3333, 0.0, 0.4394], ["Si", 0.1667, 0.1667, 0.4394], ["Si", 0.3333, 0.5, 0.4394], ["Si", 0.5, 0.8333, 0.4394], ["Si", 0.5, 0.3333, 0.4394], ["Si", 0.6667, 0.6667, 0.4394], ["Si", 0.8333, 0.0, 0.4394], ["Si", 0.6667, 0.1667, 0.4394], ["Si", 0.8333, 0.5, 0.4394], ["Si", 0.0, 0.8333, 0.4394], ["Si", 0.0, 0.3333, 0.4394], ["C", 1.0, 0.5, 0.4256], ["C", 0.1667, 0.8333, 0.4256], ["C", 0.0, 0.0, 0.4256], ["C", 0.1667, 0.3333, 0.4256], ["C", 0.3333, 0.6667, 0.4256], ["C", 0.3333, 0.1667, 0.4256], ["C", 0.5, 0.5, 0.4256], ["C", 0.6667, 0.8333, 0.4256], ["C", 0.5, 1.0, 0.4256], ["C", 0.6667, 0.3333, 0.4256], ["C", 0.8333, 0.6667, 0.4256], ["C", 0.8333, 0.1667, 0.4256], ["Si", 1.0, 0.5, 0.3837], ["Si", 0.1667, 0.8333, 0.3837], ["Si", 0.0, 0.0, 0.3837], ["Si", 0.1667, 0.3333, 0.3837], ["Si", 0.3333, 0.6667, 0.3837], ["Si", 0.3333, 0.1667, 0.3837], ["Si", 0.5, 0.5, 0.3837], ["Si", 0.6667, 0.8333, 0.3837], ["Si", 0.5, 1.0, 0.3837], ["Si", 0.6667, 0.3333, 0.3837], ["Si", 0.8333, 0.6667, 0.3837], ["Si", 0.8333, 0.1667, 0.3837], ["C", 0.1667, 0.6667, 0.3697], ["C", 0.3333, 0.0, 0.3697], ["C", 0.1667, 0.1667, 0.3697], ["C", 0.3333, 0.5, 0.3697], ["C", 0.5, 0.8333, 0.3697], ["C", 0.5, 0.3333, 0.3697], ["C", 0.6667, 0.6667, 0.3697], ["C", 0.8333, 0.0, 0.3697], ["C", 0.6667, 0.1667, 0.3697], ["C", 0.8333, 0.5, 0.3697], ["C", 0.0, 0.8333, 0.3697], ["C", 0.0, 0.3333, 0.3697], ["H", 0.1667, 0.6667, 0.3461], ["H", 0.3333, 0.0, 0.3461], ["H", 0.1667, 0.1667, 0.3461], ["H", 0.3333, 0.5, 0.3461], ["H", 0.5, 0.8333, 0.3461], ["H", 0.5, 0.3333, 0.3461], ["H", 0.6667, 0.6667, 0.3461], ["H", 0.8333, 0.0, 0.3461], ["H", 0.6667, 0.1667, 0.3461], ["H", 0.8333, 0.5, 0.3461], ["H", 0.0, 0.8333, 0.3461], ["H", 0.0, 0.3333, 0.3461], ["Si", 0.0052, 0.5072, 0.9997], ["Si", 0.166, 0.8358, 0.0033], ["Si", 0.0066, 0.0076, 0.0013], ["Si", 0.169, 0.3451, 0.9969], ["Si", 0.3333, 0.6734, 0.0013], ["Si", 0.3368, 0.1726, 0.9987], ["Si", 0.4979, 0.5028, 0.9986], ["Si", 0.6692, 0.8376, 0.0081], ["Si", 0.5044, 0.0099, 0.9995], ["Si", 0.6785, 0.3472, 0.9961], ["Si", 0.8405, 0.6734, 0.0012], ["Si", 0.836, 0.1704, 0.9966], ["C", 0.1688, 0.6714, 0.0157], ["C", 0.3356, 0.0049, 0.0139], ["C", 0.1708, 0.1752, 0.013], ["C", 0.3361, 0.507, 0.0137], ["C", 0.5035, 0.841, 0.014], ["C", 0.5048, 0.3391, 0.0122], ["C", 0.6684, 0.6686, 0.0134], ["C", 0.8374, 0.0044, 0.0136], ["C", 0.671, 0.1744, 0.0124], ["C", 0.8384, 0.5078, 0.014], ["C", 0.0014, 0.84, 0.0155], ["C", 0.0007, 0.3367, 0.0131], ["Si", 0.1664, 0.6663, 0.0565], ["Si", 0.3343, 0.0019, 0.0558], ["Si", 0.1679, 0.1689, 0.0551], ["Si", 0.3328, 0.5, 0.0553], ["Si", 0.5002, 0.8349, 0.0566], ["Si", 0.5007, 0.3339, 0.0546], ["Si", 0.6665, 0.6657, 0.0564], ["Si", 0.8347, 0.0019, 0.0564], ["Si", 0.6679, 0.1694, 0.0546], ["Si", 0.8339, 0.5004, 0.0555], ["Si", 0.0003, 0.8343, 0.0567], ["Si", 0.9999, 0.3339, 0.0547], ["C", 0.1667, 0.5, 0.0696], ["C", 0.3333, 0.8333, 0.0696], ["C", 0.1667, 1.0, 0.0696], ["C", 0.3333, 0.3333, 0.0696], ["C", 0.5, 0.6667, 0.0696], ["C", 0.5, 0.1667, 0.0696], ["C", 0.6667, 0.5, 0.0696], ["C", 0.8333, 0.8333, 0.0696], ["C", 0.6667, 1.0, 0.0696], ["C", 0.8333, 0.3333, 0.0696], ["C", 0.0, 0.6667, 0.0696], ["C", 0.0, 0.1667, 0.0696], ["Si", 0.1667, 0.5, 0.1115], ["Si", 0.3333, 0.8333, 0.1115], ["Si", 0.1667, 1.0, 0.1115], ["Si", 0.3333, 0.3333, 0.1115], ["Si", 0.5, 0.6667, 0.1115], ["Si", 0.5, 0.1667, 0.1115], ["Si", 0.6667, 0.5, 0.1115], ["Si", 0.8333, 0.8333, 0.1115], ["Si", 0.6667, 1.0, 0.1115], ["Si", 0.8333, 0.3333, 0.1115], ["Si", 0.0, 0.6667, 0.1115], ["Si", 0.0, 0.1667, 0.1115], ["C", 0.1667, 0.6667, 0.1254], ["C", 0.3333, 0.0, 0.1254], ["C", 0.1667, 0.1667, 0.1254], ["C", 0.3333, 0.5, 0.1254], ["C", 0.5, 0.8333, 0.1254], ["C", 0.5, 0.3333, 0.1254], ["C", 0.6667, 0.6667, 0.1254], ["C", 0.8333, 0.0, 0.1254], ["C", 0.6667, 0.1667, 0.1254], ["C", 0.8333, 0.5, 0.1254], ["C", 0.0, 0.8333, 0.1254], ["C", 0.0, 0.3333, 0.1254], ["Si", 0.1667, 0.6667, 0.1672], ["Si", 0.3333, 0.0, 0.1672], ["Si", 0.1667, 0.1667, 0.1672], ["Si", 0.3333, 0.5, 0.1672], ["Si", 0.5, 0.8333, 0.1672], ["Si", 0.5, 0.3333, 0.1672], ["Si", 0.6667, 0.6667, 0.1672], ["Si", 0.8333, 0.0, 0.1672], ["Si", 0.6667, 0.1667, 0.1672], ["Si", 0.8333, 0.5, 0.1672], ["Si", 0.0, 0.8333, 0.1672], ["Si", 0.0, 0.3333, 0.1672], ["C", 1.0, 0.5, 0.181], ["C", 0.1667, 0.8333, 0.181], ["C", 0.0, 0.0, 0.181], ["C", 0.1667, 0.3333, 0.181], ["C", 0.3333, 0.6667, 0.181], ["C", 0.3333, 0.1667, 0.181], ["C", 0.5, 0.5, 0.181], ["C", 0.6667, 0.8333, 0.181], ["C", 0.5, 1.0, 0.181], ["C", 0.6667, 0.3333, 0.181], ["C", 0.8333, 0.6667, 0.181], ["C", 0.8333, 0.1667, 0.181], ["Si", 1.0, 0.5, 0.223], ["Si", 0.1667, 0.8333, 0.223], ["Si", 0.0, 0.0, 0.223], ["Si", 0.1667, 0.3333, 0.223], ["Si", 0.3333, 0.6667, 0.223], ["Si", 0.3333, 0.1667, 0.223], ["Si", 0.5, 0.5, 0.223], ["Si", 0.6667, 0.8333, 0.223], ["Si", 0.5, 1.0, 0.223], ["Si", 0.6667, 0.3333, 0.223], ["Si", 0.8333, 0.6667, 0.223], ["Si", 0.8333, 0.1667, 0.223], ["C", 0.1667, 0.6667, 0.2369], ["C", 0.3333, 0.0, 0.2369], ["C", 0.1667, 0.1667, 0.2369], ["C", 0.3333, 0.5, 0.2369], ["C", 0.5, 0.8333, 0.2369], ["C", 0.5, 0.3333, 0.2369], ["C", 0.6667, 0.6667, 0.2369], ["C", 0.8333, 0.0, 0.2369], ["C", 0.6667, 0.1667, 0.2369], ["C", 0.8333, 0.5, 0.2369], ["C", 0.0, 0.8333, 0.2369], ["C", 0.0, 0.3333, 0.2369], ["H", 0.1667, 0.6667, 0.2606], ["H", 0.3333, 0.0, 0.2606], ["H", 0.1667, 0.1667, 0.2606], ["H", 0.3333, 0.5, 0.2606], ["H", 0.5, 0.8333, 0.2606], ["H", 0.5, 0.3333, 0.2606], ["H", 0.6667, 0.6667, 0.2606], ["H", 0.8333, 0.0, 0.2606], ["H", 0.6667, 0.1667, 0.2606], ["H", 0.8333, 0.5, 0.2606], ["H", 0.0, 0.8333, 0.2606], ["H", 0.0, 0.3333, 0.2606], ["O", 0.7913, 0.0283, 0.7178], ["O", 0.0128, 0.2793, 0.8204], ["Sm", 0.1426, 0.5022, 0.7985], ["Sm", 0.0172, 0.8152, 0.6745], ["O", 0.7412, 0.7781, 0.7883], ["Sm", 0.7623, 0.9909, 0.923], ["O", 0.3371, 0.1681, 0.9622], ["O", 0.6694, 0.125, 0.9067], ["O", 0.95, 0.4257, 0.7697], ["O", 0.3851, 0.7, 0.799], ["O", 0.1864, 0.0194, 0.6972], ["Ti", 0.5448, 0.3186, 0.7261], ["O", 0.7246, 0.112, 0.7757], ["O", 0.9563, 0.4714, 0.6427], ["Sm", 0.7796, 0.9817, 0.8084], ["O", 0.0158, 0.5215, 0.9643], ["O", 0.6447, 0.8097, 0.6443], ["O", 0.6603, 0.3566, 0.6425], ["O", 0.7948, 0.7726, 0.6949], ["O", 0.9753, 0.7391, 0.8589], ["Sm", 0.8181, 0.8478, 0.7417], ["Sm", 0.0379, 0.9635, 0.8731], ["O", 0.1493, 0.9174, 0.9142], ["Sm", 0.3193, 0.8817, 0.8033], ["Sm", 0.3513, 0.5657, 0.9314], ["O", 0.4675, 0.8506, 0.6978], ["O", 0.5949, 0.8813, 0.841], ["O", 0.7944, 0.5484, 0.8117], ["Sm", 0.9631, 0.78, 0.8059], ["O", 0.251, 0.5567, 0.8474], ["Sm", 0.5306, 0.1945, 0.9347], ["O", 0.1867, 0.371, 0.7658], ["O", 0.3147, 0.6625, 0.6448], ["O", 0.4911, 0.0059, 0.9632], ["O", 0.8515, 0.6762, 0.6411], ["Sm", 0.1118, 0.4956, 0.675], ["Sm", 0.8145, 0.9793, 0.6701], ["O", 0.7384, 0.4474, 0.7034], ["O", 0.6407, 0.477, 0.8918], ["O", 0.963, 0.4457, 0.8819], ["Sm", 0.461, 0.6691, 0.6772], ["O", 0.1166, 0.6879, 0.8116], ["Sm", 0.1533, 0.6879, 0.8661], ["Sm", 0.6734, 0.5409, 0.6693], ["O", 0.4807, 0.4984, 0.6439], ["N", 0.3632, 0.2611, 0.7499], ["Sm", 0.6025, 0.5421, 0.7898], ["Ti", 0.0056, 0.8542, 0.9422], ["Sm", 0.1434, 0.1683, 0.8018], ["Sm", 0.6798, 0.6139, 0.9297], ["Ti", 0.446, 0.6839, 0.8345], ["O", 0.9345, 0.3519, 0.7071], ["Sm", 0.7434, 0.2697, 0.6752], ["Sm", 0.4354, 0.3317, 0.866], ["Sm", 0.7374, 0.3157, 0.7949], ["O", 0.9895, 0.1276, 0.8981], ["Sm", 0.2734, 0.2626, 0.6731], ["N", 0.1835, 0.3646, 0.9598], ["Sm", 0.5427, 0.0744, 0.8652], ["N", 0.834, 0.1502, 0.9598], ["O", 0.3661, 0.936, 0.7569], ["O", 0.0141, 0.005, 0.9638], ["O", 0.209, 0.2022, 0.8492], ["O", 0.3439, 0.1553, 0.6434], ["O", 0.8221, 0.1573, 0.6445], ["O", 0.8522, 0.6956, 0.9647], ["O", 0.5267, 0.0238, 0.6425], ["O", 0.2634, 0.6829, 0.9062], ["Sm", 0.7967, 0.4907, 0.8598], ["O", 0.3357, 0.8923, 0.8515], ["O", 0.2756, 0.4786, 0.7046], ["O", 0.1814, 0.8429, 0.6426], ["O", 0.4995, 0.5444, 0.8326], ["O", 0.6657, 0.4045, 0.7603], ["O", 0.5863, 0.7551, 0.9251], ["O", 0.144, 0.8277, 0.9673], ["O", 0.3347, 0.7005, 0.9661], ["O", 0.1858, 0.9848, 0.7955], ["Ti", 0.3486, 0.4291, 0.7383], ["O", 0.9531, 0.9697, 0.8296], ["Sm", 0.3677, 0.9749, 0.6741], ["Sm", 0.5659, 0.996, 0.7344], ["N", 0.6159, 0.2733, 0.839], ["O", 0.9709, 0.7742, 0.7525], ["O", 0.9683, 0.0525, 0.7675], ["Sm", 0.9447, 0.2329, 0.746], ["Sm", 0.0958, 0.3249, 0.8669], ["Sm", 0.8917, 0.3549, 0.9344], ["O", 0.8728, 0.8326, 0.9139], ["O", 0.4173, 0.1538, 0.8927], ["O", 0.5102, 0.5891, 0.7504], ["N", 0.5386, 0.1564, 0.7084], ["Sm", 0.2191, 0.0095, 0.7451], ["O", 0.9946, 0.9892, 0.6452], ["O", 0.2969, 0.3828, 0.8991], ["O", 0.4761, 0.4171, 0.7011], ["Sm", 0.3042, 0.8476, 0.936], ["Sm", 0.9232, 0.5526, 0.733], ["Sm", 0.1833, 0.2062, 0.9325], ["N", 0.702, 0.3696, 0.9586], ["N", 0.1535, 0.3352, 0.6477], ["O", 0.5038, 0.5175, 0.9626], ["O", 0.0769, 0.6741, 0.699]]}, "structure_after_r2scan": {"lattice_angstrom": [[9.228, 5.328, 0.0], [-9.228, 5.328, 0.0], [0.0, 0.0, 45.172]], "sites_fractional": [["Si", 0.9941, 0.5029, 0.6062], ["Si", 0.168, 0.834, 0.6045], ["Si", 0.001, 0.9972, 0.6072], ["Si", 0.1678, 0.3344, 0.6094], ["Si", 0.3264, 0.6645, 0.6062], ["Si", 0.3358, 0.1641, 0.6067], ["Si", 0.4965, 0.4964, 0.6041], ["Si", 0.6549, 0.8216, 0.6059], ["Si", 0.5022, 0.0005, 0.6059], ["Si", 0.6665, 0.332, 0.6049], ["Si", 0.8288, 0.6645, 0.6038], ["Si", 0.834, 0.1639, 0.6081], ["C", 0.1633, 0.6652, 0.5919], ["C", 0.3355, 0.9996, 0.5919], ["C", 0.1666, 0.1659, 0.5939], ["C", 0.3307, 0.5001, 0.5927], ["C", 0.4947, 0.8308, 0.5925], ["C", 0.4991, 0.3307, 0.5919], ["C", 0.6624, 0.6631, 0.5909], ["C", 0.8298, 0.9944, 0.5945], ["C", 0.669, 0.1656, 0.5928], ["C", 0.8295, 0.4986, 0.5911], ["C", 0.9994, 0.8324, 0.5922], ["C", 0.9988, 0.3333, 0.5944], ["Si", 0.1662, 0.6661, 0.5506], ["Si", 0.334, 0.0001, 0.5506], ["Si", 0.1665, 0.1666, 0.5517], ["Si", 0.3322, 0.4999, 0.551], ["Si", 0.4986, 0.8326, 0.5508], ["Si", 0.4997, 0.3326, 0.5505], ["Si", 0.6657, 0.6661, 0.5501], ["Si", 0.8327, 0.999, 0.5516], ["Si", 0.6674, 0.1665, 0.5509], ["Si", 0.8326, 0.4994, 0.5502], ["Si", 0.0001, 0.8336, 0.5506], ["Si", 0.9997, 0.3331, 0.5519], ["C", 0.1667, 0.5, 0.5371], ["C", 0.3333, 0.8333, 0.5371], ["C", 0.1667, 1.0, 0.5371], ["C", 0.3333, 0.3333, 0.5371], ["C", 0.5, 0.6667, 0.5371], ["C", 0.5, 0.1667, 0.5371], ["C", 0.6667, 0.5, 0.5371], ["C", 0.8333, 0.8333, 0.5371], ["C", 0.6667, 1.0, 0.5371], ["C", 0.8333, 0.3333, 0.5371], ["C", 0.0, 0.6667, 0.5371], ["C", 0.0, 0.1667, 0.5371], ["Si", 0.1667, 0.5, 0.4952], ["Si", 0.3333, 0.8333, 0.4952], ["Si", 0.1667, 1.0, 0.4952], ["Si", 0.3333, 0.3333, 0.4952], ["Si", 0.5, 0.6667, 0.4952], ["Si", 0.5, 0.1667, 0.4952], ["Si", 0.6667, 0.5, 0.4952], ["Si", 0.8333, 0.8333, 0.4952], ["Si", 0.6667, 1.0, 0.4952], ["Si", 0.8333, 0.3333, 0.4952], ["Si", 0.0, 0.6667, 0.4952], ["Si", 0.0, 0.1667, 0.4952], ["C", 0.1667, 0.6667, 0.4812], ["C", 0.3333, 0.0, 0.4812], ["C", 0.1667, 0.1667, 0.4812], ["C", 0.3333, 0.5, 0.4812], ["C", 0.5, 0.8333, 0.4812], ["C", 0.5, 0.3333, 0.4812], ["C", 0.6667, 0.6667, 0.4812], ["C", 0.8333, 0.0, 0.4812], ["C", 0.6667, 0.1667, 0.4812], ["C", 0.8333, 0.5, 0.4812], ["C", 0.0, 0.8333, 0.4812], ["C", 0.0, 0.3333, 0.4812], ["Si", 0.1667, 0.6667, 0.4394], ["Si", 0.3333, 0.0, 0.4394], ["Si", 0.1667, 0.1667, 0.4394], ["Si", 0.3333, 0.5, 0.4394], ["Si", 0.5, 0.8333, 0.4394], ["Si", 0.5, 0.3333, 0.4394], ["Si", 0.6667, 0.6667, 0.4394], ["Si", 0.8333, 0.0, 0.4394], ["Si", 0.6667, 0.1667, 0.4394], ["Si", 0.8333, 0.5, 0.4394], ["Si", 0.0, 0.8333, 0.4394], ["Si", 0.0, 0.3333, 0.4394], ["C", 1.0, 0.5, 0.4256], ["C", 0.1667, 0.8333, 0.4256], ["C", 0.0, 0.0, 0.4256], ["C", 0.1667, 0.3333, 0.4256], ["C", 0.3333, 0.6667, 0.4256], ["C", 0.3333, 0.1667, 0.4256], ["C", 0.5, 0.5, 0.4256], ["C", 0.6667, 0.8333, 0.4256], ["C", 0.5, 1.0, 0.4256], ["C", 0.6667, 0.3333, 0.4256], ["C", 0.8333, 0.6667, 0.4256], ["C", 0.8333, 0.1667, 0.4256], ["Si", 1.0, 0.5, 0.3837], ["Si", 0.1667, 0.8333, 0.3837], ["Si", 0.0, 0.0, 0.3837], ["Si", 0.1667, 0.3333, 0.3837], ["Si", 0.3333, 0.6667, 0.3837], ["Si", 0.3333, 0.1667, 0.3837], ["Si", 0.5, 0.5, 0.3837], ["Si", 0.6667, 0.8333, 0.3837], ["Si", 0.5, 1.0, 0.3837], ["Si", 0.6667, 0.3333, 0.3837], ["Si", 0.8333, 0.6667, 0.3837], ["Si", 0.8333, 0.1667, 0.3837], ["C", 0.1667, 0.6667, 0.3697], ["C", 0.3333, 0.0, 0.3697], ["C", 0.1667, 0.1667, 0.3697], ["C", 0.3333, 0.5, 0.3697], ["C", 0.5, 0.8333, 0.3697], ["C", 0.5, 0.3333, 0.3697], ["C", 0.6667, 0.6667, 0.3697], ["C", 0.8333, 0.0, 0.3697], ["C", 0.6667, 0.1667, 0.3697], ["C", 0.8333, 0.5, 0.3697], ["C", 0.0, 0.8333, 0.3697], ["C", 0.0, 0.3333, 0.3697], ["H", 0.1667, 0.6667, 0.3461], ["H", 0.3333, 0.0, 0.3461], ["H", 0.1667, 0.1667, 0.3461], ["H", 0.3333, 0.5, 0.3461], ["H", 0.5, 0.8333, 0.3461], ["H", 0.5, 0.3333, 0.3461], ["H", 0.6667, 0.6667, 0.3461], ["H", 0.8333, 0.0, 0.3461], ["H", 0.6667, 0.1667, 0.3461], ["H", 0.8333, 0.5, 0.3461], ["H", 0.0, 0.8333, 0.3461], ["H", 0.0, 0.3333, 0.3461], ["Si", 0.0058, 0.5114, 0.0007], ["Si", 0.1701, 0.8385, 0.0036], ["Si", 0.004, 0.0003, 0.0], ["Si", 0.165, 0.3416, 0.9961], ["Si", 0.3334, 0.671, 0.0007], ["Si", 0.3412, 0.1701, 0.9994], ["Si", 0.4954, 0.4967, 0.9993], ["Si", 0.6685, 0.8353, 0.0075], ["Si", 0.5049, 0.0076, 0.0009], ["Si", 0.678, 0.3458, 0.9977], ["Si", 0.8406, 0.6696, 0.0032], ["Si", 0.8304, 0.1639, 0.9976], ["C", 0.1715, 0.6727, 0.0157], ["C", 0.3376, 0.0044, 0.0152], ["C", 0.1697, 0.1714, 0.0115], ["C", 0.3332, 0.5031, 0.0132], ["C", 0.5027, 0.8373, 0.0144], ["C", 0.5047, 0.3372, 0.0134], ["C", 0.6669, 0.6659, 0.0132], ["C", 0.8376, 0.0011, 0.0138], ["C", 0.6705, 0.1726, 0.0135], ["C", 0.8385, 0.5055, 0.0156], ["C", 0.0025, 0.8378, 0.0159], ["C", 0.9987, 0.336, 0.0125], ["Si", 0.1671, 0.6668, 0.0565], ["Si", 0.3346, 0.0017, 0.0562], ["Si", 0.1675, 0.168, 0.0545], ["Si", 0.332, 0.4992, 0.0551], ["Si", 0.4999, 0.8339, 0.0566], ["Si", 0.5006, 0.3334, 0.0551], ["Si", 0.6661, 0.6655, 0.0565], ["Si", 0.8346, 0.0009, 0.0564], ["Si", 0.6677, 0.169, 0.055], ["Si", 0.8341, 0.4999, 0.0562], ["Si", 0.0008, 0.8343, 0.0568], ["Si", 0.9994, 0.3338, 0.0546], ["C", 0.1667, 0.5, 0.0696], ["C", 0.3333, 0.8333, 0.0696], ["C", 0.1667, 1.0, 0.0696], ["C", 0.3333, 0.3333, 0.0696], ["C", 0.5, 0.6667, 0.0696], ["C", 0.5, 0.1667, 0.0696], ["C", 0.6667, 0.5, 0.0696], ["C", 0.8333, 0.8333, 0.0696], ["C", 0.6667, 1.0, 0.0696], ["C", 0.8333, 0.3333, 0.0696], ["C", 0.0, 0.6667, 0.0696], ["C", 0.0, 0.1667, 0.0696], ["Si", 0.1667, 0.5, 0.1115], ["Si", 0.3333, 0.8333, 0.1115], ["Si", 0.1667, 1.0, 0.1115], ["Si", 0.3333, 0.3333, 0.1115], ["Si", 0.5, 0.6667, 0.1115], ["Si", 0.5, 0.1667, 0.1115], ["Si", 0.6667, 0.5, 0.1115], ["Si", 0.8333, 0.8333, 0.1115], ["Si", 0.6667, 1.0, 0.1115], ["Si", 0.8333, 0.3333, 0.1115], ["Si", 0.0, 0.6667, 0.1115], ["Si", 0.0, 0.1667, 0.1115], ["C", 0.1667, 0.6667, 0.1254], ["C", 0.3333, 0.0, 0.1254], ["C", 0.1667, 0.1667, 0.1254], ["C", 0.3333, 0.5, 0.1254], ["C", 0.5, 0.8333, 0.1254], ["C", 0.5, 0.3333, 0.1254], ["C", 0.6667, 0.6667, 0.1254], ["C", 0.8333, 0.0, 0.1254], ["C", 0.6667, 0.1667, 0.1254], ["C", 0.8333, 0.5, 0.1254], ["C", 0.0, 0.8333, 0.1254], ["C", 0.0, 0.3333, 0.1254], ["Si", 0.1667, 0.6667, 0.1672], ["Si", 0.3333, 0.0, 0.1672], ["Si", 0.1667, 0.1667, 0.1672], ["Si", 0.3333, 0.5, 0.1672], ["Si", 0.5, 0.8333, 0.1672], ["Si", 0.5, 0.3333, 0.1672], ["Si", 0.6667, 0.6667, 0.1672], ["Si", 0.8333, 0.0, 0.1672], ["Si", 0.6667, 0.1667, 0.1672], ["Si", 0.8333, 0.5, 0.1672], ["Si", 0.0, 0.8333, 0.1672], ["Si", 0.0, 0.3333, 0.1672], ["C", 1.0, 0.5, 0.181], ["C", 0.1667, 0.8333, 0.181], ["C", 0.0, 0.0, 0.181], ["C", 0.1667, 0.3333, 0.181], ["C", 0.3333, 0.6667, 0.181], ["C", 0.3333, 0.1667, 0.181], ["C", 0.5, 0.5, 0.181], ["C", 0.6667, 0.8333, 0.181], ["C", 0.5, 1.0, 0.181], ["C", 0.6667, 0.3333, 0.181], ["C", 0.8333, 0.6667, 0.181], ["C", 0.8333, 0.1667, 0.181], ["Si", 1.0, 0.5, 0.223], ["Si", 0.1667, 0.8333, 0.223], ["Si", 0.0, 0.0, 0.223], ["Si", 0.1667, 0.3333, 0.223], ["Si", 0.3333, 0.6667, 0.223], ["Si", 0.3333, 0.1667, 0.223], ["Si", 0.5, 0.5, 0.223], ["Si", 0.6667, 0.8333, 0.223], ["Si", 0.5, 1.0, 0.223], ["Si", 0.6667, 0.3333, 0.223], ["Si", 0.8333, 0.6667, 0.223], ["Si", 0.8333, 0.1667, 0.223], ["C", 0.1667, 0.6667, 0.2369], ["C", 0.3333, 0.0, 0.2369], ["C", 0.1667, 0.1667, 0.2369], ["C", 0.3333, 0.5, 0.2369], ["C", 0.5, 0.8333, 0.2369], ["C", 0.5, 0.3333, 0.2369], ["C", 0.6667, 0.6667, 0.2369], ["C", 0.8333, 0.0, 0.2369], ["C", 0.6667, 0.1667, 0.2369], ["C", 0.8333, 0.5, 0.2369], ["C", 0.0, 0.8333, 0.2369], ["C", 0.0, 0.3333, 0.2369], ["H", 0.1667, 0.6667, 0.2606], ["H", 0.3333, 0.0, 0.2606], ["H", 0.1667, 0.1667, 0.2606], ["H", 0.3333, 0.5, 0.2606], ["H", 0.5, 0.8333, 0.2606], ["H", 0.5, 0.3333, 0.2606], ["H", 0.6667, 0.6667, 0.2606], ["H", 0.8333, 0.0, 0.2606], ["H", 0.6667, 0.1667, 0.2606], ["H", 0.8333, 0.5, 0.2606], ["H", 0.0, 0.8333, 0.2606], ["H", 0.0, 0.3333, 0.2606], ["O", 0.7762, 0.98, 0.718], ["O", 0.9385, 0.2267, 0.8227], ["Sm", 0.1193, 0.4452, 0.8006], ["Sm", 0.997, 0.764, 0.6725], ["O", 0.7226, 0.726, 0.7913], ["Sm", 0.7679, 0.9621, 0.9252], ["O", 0.3524, 0.1646, 0.9633], ["O", 0.6412, 0.0642, 0.9051], ["O", 0.9324, 0.3753, 0.7685], ["O", 0.3731, 0.6084, 0.8001], ["O", 0.0851, 0.9649, 0.7019], ["Ti", 0.5016, 0.248, 0.7279], ["O", 0.6993, 0.0496, 0.7754], ["O", 0.9831, 0.5227, 0.6417], ["Sm", 0.7742, 0.9448, 0.8117], ["O", 0.0199, 0.5397, 0.9655], ["O", 0.6265, 0.7932, 0.6417], ["O", 0.6726, 0.3334, 0.6414], ["O", 0.7702, 0.7124, 0.6953], ["O", 0.9356, 0.6746, 0.8596], ["Sm", 0.7966, 0.7945, 0.7426], ["Sm", 0.0637, 0.923, 0.8734], ["O", 0.1082, 0.7949, 0.9122], ["Sm", 0.3205, 0.8341, 0.8054], ["Sm", 0.3617, 0.5581, 0.929], ["O", 0.4839, 0.7903, 0.6962], ["O", 0.5265, 0.8329, 0.8376], ["O", 0.775, 0.4862, 0.812], ["Sm", 0.9482, 0.727, 0.8081], ["O", 0.2325, 0.5099, 0.8497], ["Sm", 0.5555, 0.1912, 0.9337], ["O", 0.1709, 0.3148, 0.768], ["O", 0.3125, 0.6661, 0.6434], ["O", 0.4992, 0.0023, 0.9652], ["O", 0.8183, 0.6643, 0.6397], ["Sm", 0.062, 0.4307, 0.6743], ["Sm", 0.8, 0.93, 0.6706], ["O", 0.6911, 0.3689, 0.7049], ["O", 0.6241, 0.3973, 0.8977], ["O", 0.963, 0.41, 0.8866], ["Sm", 0.4094, 0.5778, 0.6743], ["O", 0.1118, 0.6415, 0.8148], ["Sm", 0.1351, 0.6508, 0.8704], ["Sm", 0.6533, 0.4928, 0.6706], ["O", 0.4929, 0.4903, 0.6403], ["N", 0.3261, 0.1935, 0.7502], ["Sm", 0.5759, 0.4868, 0.7925], ["Ti", 0.0, 0.8171, 0.9426], ["Sm", 0.1513, 0.1156, 0.7967], ["Sm", 0.6822, 0.569, 0.9323], ["Ti", 0.4235, 0.6225, 0.8375], ["O", 0.8889, 0.2894, 0.7061], ["Sm", 0.6797, 0.188, 0.6754], ["Sm", 0.416, 0.2827, 0.8678], ["Sm", 0.7196, 0.253, 0.7978], ["O", 0.9953, 0.0902, 0.8997], ["Sm", 0.2143, 0.1821, 0.674], ["N", 0.1627, 0.3553, 0.9583], ["Sm", 0.4879, 0.9979, 0.8677], ["N", 0.8214, 0.1362, 0.9609], ["O", 0.3283, 0.8217, 0.7572], ["O", 0.0014, 0.982, 0.9627], ["O", 0.2043, 0.1865, 0.8438], ["O", 0.3487, 0.1585, 0.6424], ["O", 0.8336, 0.1547, 0.6453], ["O", 0.8558, 0.6826, 0.9667], ["O", 0.5152, 0.0061, 0.6425], ["O", 0.3337, 0.7189, 0.8986], ["Sm", 0.7787, 0.428, 0.8621], ["O", 0.2495, 0.8833, 0.8521], ["O", 0.2225, 0.4041, 0.7084], ["O", 0.1768, 0.8409, 0.6407], ["O", 0.507, 0.5096, 0.8402], ["O", 0.6316, 0.3329, 0.7612], ["O", 0.5971, 0.7264, 0.9266], ["O", 0.1611, 0.8459, 0.9677], ["O", 0.3355, 0.6905, 0.965], ["O", 0.1781, 0.9242, 0.7907], ["Ti", 0.3233, 0.3701, 0.7383], ["O", 0.9571, 0.9289, 0.8306], ["Sm", 0.3461, 0.8648, 0.6731], ["Sm", 0.542, 0.9257, 0.7366], ["N", 0.5763, 0.2061, 0.8406], ["O", 0.9477, 0.7138, 0.7534], ["O", 0.9403, 0.9992, 0.771], ["Sm", 0.9321, 0.1825, 0.7453], ["Sm", 0.0709, 0.2723, 0.8672], ["Sm", 0.9398, 0.3522, 0.9386], ["O", 0.8759, 0.8053, 0.9141], ["O", 0.3569, 0.091, 0.8997], ["O", 0.4933, 0.5267, 0.7486], ["N", 0.4674, 0.0675, 0.7116], ["Sm", 0.1947, 0.9188, 0.741], ["O", 0.0038, 0.9896, 0.6442], ["O", 0.2874, 0.355, 0.8987], ["O", 0.4335, 0.3491, 0.7008], ["Sm", 0.321, 0.8521, 0.9347], ["Sm", 0.8892, 0.4928, 0.7336], ["Sm", 0.1875, 0.1858, 0.9351], ["N", 0.7037, 0.3763, 0.9607], ["N", 0.1796, 0.3441, 0.6471], ["O", 0.4911, 0.495, 0.9632], ["O", 0.0863, 0.6514, 0.701]]}, "definitions": "The barrier for holes is the channel's valence edge less the insulator's, and that for electrons is the insulator's conduction edge less the channel's. By our own rule, the glass's valence edge passes over one filled level for every 20 anions, which in oxides usually puts it 0.2 to 0.7 eV under the highest, and with nitrogen can put it further. Its conduction edge passes over up to as many empty levels that are spread over fewer than ten atoms.", "notes_on_the_results": {"caveats": ["Half or more of this design's stacks partly crystallised, so its mean barriers aren't those of a wholly amorphous insulator."]}, "run_times": ["r²SCAN and HSE06 on the channel's crystal in our DFT code (8 atoms): 8 s on 16 vCPUs (Intel Xeon).", "melt, quench and vibrations of the glass with PET-MAD, 6 runs (99 atoms): 1,243 to 2,421 s each on 4 vCPUs (AMD EPYC, Intel Xeon).", "r²SCAN relaxation of the glass in our DFT code, 6 runs (99 atoms): 247 to 1,039 s each on 16 vCPUs (AMD EPYC, Intel Xeon).", "levels of the glass in our DFT code, once with HSE06 and twice with dielectric-dependent PBE0, 6 runs (99 atoms): 395 to 1,073 s each on 16 vCPUs (Intel Xeon).", "melt and quench of the insulator on the channel with PET-MAD, 10 runs (271 atoms): 730 to 1,606 s each on 16 vCPUs (AMD EPYC, Intel Xeon).", "r²SCAN relaxation of the stack in our DFT code, 10 runs (367 atoms): 254 to 468 s each on 16 vCPUs (AMD EPYC, Intel Xeon)."]}